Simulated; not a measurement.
{"formula": "Mg17CuAl11", "space_group": "Cm", "property": "relaxed structure and formation energy", "method": {"name": "r²SCAN", "program": "dft", "known_error": "On alloys and other crystals with few anions or none in our tests, it missed measured formation enthalpies by 0.05 eV per atom and volumes by 1.5% on average. Its competing phases and elements may have used any of our builds. Put on one zero, their energies agreed within 0.13 meV per atom in nine of ten, but about one magnetic run in fifty ended in another state."}, "notes": ["A learned potential took the relaxation's first steps, and DFT finished it. No distortion of lower symmetry was looked for, except any that an order of spins or orbitals brings, so the crystal may be unstable against one.", "The hull is built from a list of measured and predicted phases of these elements, in the same method. Most of those were relaxed by a learned potential and then loosely by DFT, which in a few left the potential's cell as it was.", "In our tests the cohesive energies of 22 transition metals missed by 0.4 eV per atom on average, and a compound carries its elements' errors in proportion.", "The states at the Fermi level are averaged over about 0.1 eV.", "A label such as Mg1 counts that element's sites, in the structure's order.", "The formation energy is relative to hcp Mg, fcc Cu and fcc Al.", "Our list of phases has no other structure of this formula, so none was compared."], "values": {"formation_energy_eV_per_atom": -0.028, "energy_above_hull_meV_per_atom": 13, "cohesive_energy_eV_per_atom": 2.53, "band_gap_eV": 0.0, "states_at_fermi_level_per_eV_per_atom": 0.31, "unenhanced_sommerfeld_coefficient_mJ_per_K2_per_mol_of_atoms": 0.74, "density_g_per_cm3": 2.28, "volume_Å3_per_atom": 19.39, "magnetic_order": "none", "dimensions_of_bonding": 3, "is_polar": true, "nearest_neighbours_Å": {"Cu–Al": 2.53, "Al–Al": 2.66, "Mg–Cu": 2.83, "Mg–Al": 2.86, "Mg–Mg": 2.98}, "neighbours": {"Mg1": "1 Cu at 3.06 Å, 4 Mg (2 at 3.08, 1 at 3.14 and 1 at 3.15 Å) and 11 Al at 3.10 to 3.19 Å", "Mg2": "7 Mg at 3.00 to 3.50 Å, 8 Al (4 at 3.06, 2 at 3.08 and 2 at 3.50 Å) and 1 Cu at 3.53 Å", "Mg3": "5 Al (1 at 2.88, 2 at 2.95 and 2 at 3.15 Å) and 8 Mg (7 at 3.02 to 3.12 and 1 at 3.50 Å)", "Mg4": "7 Mg at 3.01 to 3.50 Å and 8 Al at 3.05 to 3.47 Å", "Mg5": "1 Cu at 2.83 Å, 4 Al (2 at 2.98 and 2 at 3.19 Å) and 8 Mg at 3.03 to 3.45 Å", "Mg6, Mg8 and Mg11": "5 Al at 2.86 to 3.18 Å and 8 Mg at 3.01 to 3.53 Å", "Mg7": "4 Al at 2.88 to 3.04 Å, 8 Mg (7 at 2.98 to 3.14 and 1 at 3.57 Å) and 1 Cu at 3.14 Å", "Mg9": "7 Mg at 2.98 to 3.57 Å, 5 Al at 2.99 to 3.08 Å and 1 Cu at 2.99 Å [3 more Al at 3.54 to 3.56 Å]", "Mg10": "4 Al at 2.87 to 3.20 Å, 1 Cu at 2.89 Å and 8 Mg at 3.00 to 3.42 Å", "Cu": "3 Al (1 at 2.53 and 2 at 2.62 Å) and 9 Mg (8 at 2.83 to 3.14 and 1 at 3.53 Å) [distorted icosahedron]", "Al1": "1 Cu at 2.53 Å, 2 Al at 2.78 Å and 8 Mg at 2.88 to 3.11 Å", "Al2": "1 Cu at 2.62 Å, 2 Al at 2.66 and 2.68 Å and 9 Mg at 2.87 to 3.50 Å [distorted icosahedron]", "Al3, Al5 and Al6": "3 Al at 2.66 to 2.74 Å and 8 Mg at 2.88 to 3.19 Å", "Al4": "3 Al (1 at 2.67, 1 at 2.70 and 1 at 2.78 Å) and 9 Mg at 2.86 to 3.47 Å [distorted icosahedron]"}, "lowest_mixture_of_other_formulas": [{"formula": "Mg3Al2", "space_group": "P4_132", "share_of_atoms": 0.776, "formation_energy_eV_per_atom": -0.018, "structure_is_from": "OQMD"}, {"formula": "MgCuAl2", "space_group": "Cmcm", "share_of_atoms": 0.138, "formation_energy_eV_per_atom": -0.192, "structure_is_from": "the Materials Project"}, {"formula": "Mg", "share_of_atoms": 0.086}], "energy_above_that_mixture_meV_per_atom": 13}, "structure": {"cell": {"a": 10.402, "b": 14.722, "c": 9.001, "beta": 125.31}, "sites": [["Mg", "2a", 0, 0, 0], ["Mg", "2a", 0.0003, 0, 0.6505], ["Mg", "2a", 0.3163, 0, 0.7077], ["Mg", "2a", 0.3509, 0, 0.343], ["Mg", "2a", 0.6117, 0, 0.2806], ["Mg", "4b", 0.0175, 0.3014, 0.3128], ["Mg", "4b", 0.0439, 0.3588, 0.997], ["Mg", "4b", 0.1993, 0.1988, 0.6809], ["Mg", "4b", 0.3289, 0.3296, 0.0003], ["Mg", "4b", 0.3423, 0.3451, 0.3879], ["Mg", "4b", 0.443, 0.158, 0.5978], ["Cu", "2a", 0.8217, 0, 0.177], ["Al", "2a", 0.6417, 0, 0.8333], ["Al", "4b", 0.0869, 0.0904, 0.3583], ["Al", "4b", 0.1848, 0.1827, 0.184], ["Al", "4b", 0.2252, 0.4083, 0.6313], ["Al", "4b", 0.2767, 0.0903, 0.9965], ["Al", "4b", 0.4976, 0.3176, 0.8112]], "relaxed_in": "r²SCAN", "before_relaxation": {"source": "a calculated one from the Alexandria database", "space_group": "Cm", "cell": {"a": 10.456, "b": 14.796, "c": 9.054, "beta": 125.1}, "sites": [["Mg", "2a", 0, 0, 0], ["Mg", "2a", 0, 0, 0.6532], ["Mg", "2a", 0.3154, 0, 0.7091], ["Mg", "2a", 0.3487, 0, 0.3411], ["Mg", "2a", 0.6089, 0, 0.28], ["Mg", "4b", 0.0162, 0.3013, 0.3133], ["Mg", "4b", 0.0436, 0.3587, 0.9971], ["Mg", "4b", 0.199, 0.1996, 0.6809], ["Mg", "4b", 0.3289, 0.3293, 0.0006], ["Mg", "4b", 0.3418, 0.3448, 0.3906], ["Mg", "4b", 0.4416, 0.1577, 0.597], ["Cu", "2a", 0.8207, 0, 0.177], ["Al", "2a", 0.6407, 0, 0.8321], ["Al", "4b", 0.087, 0.0908, 0.3592], ["Al", "4b", 0.1836, 0.1826, 0.1832], ["Al", "4b", 0.2253, 0.4079, 0.6326], ["Al", "4b", 0.2756, 0.0904, 0.9958], ["Al", "4b", 0.4975, 0.3173, 0.8114]]}}, "notes_on_the_results": {"notes": ["No moments survive from a start with parallel spins."]}, "run_times": {"relaxation_and_ground_state": ["The learned potential PET-MAD, first guess at the structure, which DFT may not use (29 atoms): 12 s on 4 vCPUs (AMD EPYC).", "r²SCAN single point, 4 runs (29 atoms): from 14 s (60 k-points, light settings) to 40 s (180 k-points) on 16 vCPUs (AMD EPYC), summing to 1.7 min.", "r²SCAN relaxation, 2 runs (29 atoms): 32 s (72 k-points, 5 steps) and 60 s (180 k-points, 4 steps) on 16 vCPUs (AMD EPYC).", "r²SCAN single point with band energies (29 atoms, 90 k-points, bands at 174 k-points): 84 s on 16 vCPUs (AMD EPYC).", "Together these used 75 vCPU-minutes."]}}